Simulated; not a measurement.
{"formula": "CdGeP2", "space_group": "I-42d", "property": "relaxed structure and ground state", "method": {"name": "PBE", "program": "VASP 6.6.1", "in_general": "The crystal is relaxed with density functional theory in VASP, a plane-wave PAW code, using PBE, a GGA functional, with spin. DFT starts from a learned potential's guess (PET-MAD or PET-OMat) where that lies near the starting structure, and from the starting structure too where the guess goes far. A few collinear magnetic orders are tried wherever a moment survives, and the relaxation keeps the starting symmetry unless such an order lowers it. All this is at 0 K, for perfectly ordered crystals, without zero-point energy, spin–orbit coupling, a Hubbard U or long-range dispersion forces. VASP gives the energies, forces and stresses, and our own optimiser moves the atoms and the cell, with the stress corrected for the finite cutoff."}, "structure": {"cell": {"a": 5.801, "c": 10.979}, "sites": [["Cd", "4a", 0, 0, 0], ["Ge", "4b", 0, 0, 0.5], ["P", "8d", 0.2815, 0.25, 0.125]], "relaxed_in": "PBE", "starting_structure": "a measured one from the Crystallography Open Database", "before_relaxation": {"space_group": "I-42d", "cell": {"a": 5.738, "c": 10.765}, "sites": [["Cd", "4a", 0, 0, 0], ["Ge", "4b", 0, 0, 0.5], ["P", "8d", 0.2839, 0.25, 0.125]]}}, "values": {"volume_Å3_per_atom": 23.09, "density_g_per_cm3": 4.44, "formation_energy_eV_per_atom": -0.12, "band_gap_eV": 0.62, "least_direct_gap_eV": 0.62, "magnetic_order": "none"}, "measured": ["Measured at an unlisted temperature: a = 5.738 Å and c = 10.765 Å (Zeitschrift für Kristallographie 155, 319, 1981; COD 8103559). The relaxed volume is 4.2% larger. In the measured cell, the relaxed fractional coordinates put every atom within 0.02 Å of its measured place."], "notes_on_the_results": {"notes": ["Relaxed CdGeP₂: space group I-42d, 8 atoms in the primitive cell, 23.09 Å³ per atom, 4.44 g/cm³", "Neighbours: Cd has 4 P at 2.58 Å [CdP₄ tetrahedron, angles 106 to 116°]. Ge has 4 P at 2.36 Å [GeP₄ tetrahedron]. P has 2 Ge at 2.36 Å and 2 Cd at 2.58 Å. The shortest Cd–Cd distance is 3.99 Å, Cd–Ge 3.99 Å and Ge–Ge 3.99 Å.", "Formation energy: −0.120 eV per atom, from hcp Cd (space group P6_3/mmc), Ge (space group Fd-3m) and black P (space group Cmce; measured enthalpies start from red P or else from white P, which lies higher).", "Magnetism: no moments survive from a start with parallel spins.", "Band gap (PBE): 0.62 eV, direct, at Γ."]}, "run_times": {"this_calculation": ["VASP, PBE single point, 3 runs (8 atoms): from 33 s (5×5×5 k-mesh) to 51 s (32 k-points, spin-polarised, light settings) on 16 vCPUs (AMD EPYC), summing to 2.0 min.", "The learned potential PET-OMat, finite-difference Hessian to precondition DFT's relaxation (8 atoms): 10 s on 4 vCPUs (AMD EPYC).", "VASP, PBE relaxation (8 atoms, 75 k-points, 2 steps): 23 s on 16 vCPUs (Intel Xeon).", "VASP, PBE single point with band energies (8 atoms, 5×5×5 k-mesh, bands at 73 k-points): 42 s on 16 vCPUs (AMD EPYC).", "Together these used 50 vCPU-minutes."]}}